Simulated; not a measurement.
{"formula": "Ba2PdAu3Zn4", "space_group": "P-4m2", "property": "relaxed structure and formation energy", "method": {"name": "r²SCAN", "program": "dft", "known_error": "On alloys and other crystals with few anions or none in our tests, it missed measured formation enthalpies by 0.05 eV per atom and volumes by 1.5% on average. Its competing phases and elements may have used any of our builds. Put on one zero, their energies agreed within 0.13 meV per atom in nine of ten, but about one magnetic run in fifty ended in another state."}, "notes": ["A learned potential took the relaxation's first steps, and DFT finished it. No distortion of lower symmetry was looked for, except any that an order of spins or orbitals brings, so the crystal may be unstable against one.", "The values with spin–orbit coupling rest on a further run, with no atom moved. All the others leave it out.", "The hull is built from a list of measured and predicted phases of these elements, in the same method. Most of those were relaxed by a learned potential and then loosely by DFT, which in a few left the potential's cell as it was.", "In our tests the cohesive energies of 22 transition metals missed by 0.4 eV per atom on average, and a compound carries its elements' errors in proportion.", "The states at the Fermi level are averaged over about 0.1 eV.", "A label such as Au1 counts that element's sites, in the structure's order.", "The formation energy is relative to bcc Ba, fcc Pd (ferromagnetic in r²SCAN, unlike the real metal; the moments lower that metal by about 10 meV per Pd atom), fcc Au and hcp Zn.", "Our list of phases has no other structure of this formula, so none was compared."], "structure": {"cell": {"a": 4.662, "c": 10.222}, "sites": [["Ba", "2g", 0, 0.5, 0.2436], ["Pd", "1a", 0, 0, 0], ["Au", "1b", 0.5, 0.5, 0], ["Au", "2g", 0, 0.5, 0.6237], ["Zn", "1c", 0.5, 0.5, 0.5], ["Zn", "1d", 0, 0, 0.5], ["Zn", "2g", 0, 0.5, 0.8849]], "relaxed_in": "r²SCAN", "before_relaxation": {"source": "a calculated one from the Alexandria database", "space_group": "P-4m2", "cell": {"a": 4.682, "c": 10.503}, "sites": [["Ba", "2g", 0, 0.5, 0.2418], ["Pd", "1a", 0, 0, 0], ["Au", "1b", 0.5, 0.5, 0], ["Au", "2g", 0, 0.5, 0.6281], ["Zn", "1c", 0.5, 0.5, 0.5], ["Zn", "1d", 0, 0, 0.5], ["Zn", "2g", 0, 0.5, 0.8838]]}}, "values": {"formation_energy_eV_per_atom": -0.547, "energy_above_hull_meV_per_atom": 33, "cohesive_energy_eV_per_atom": 2.98, "band_gap_eV": 0.0, "states_at_fermi_level_per_eV_per_atom": 0.47, "unenhanced_sommerfeld_coefficient_mJ_per_K2_per_mol_of_atoms": 1.1, "density_g_per_cm3": 9.22, "volume_Å3_per_atom": 22.22, "magnetic_order": "none", "formation_energy_with_spin_orbit_eV_per_atom": -0.555, "band_gap_with_spin_orbit_eV": 0.0, "states_at_fermi_level_with_spin_orbit_per_eV_per_atom": 0.46, "dimensions_of_bonding": 3, "is_polar": false, "nearest_neighbours_Å": {"Au–Zn": 2.61, "Pd–Zn": 2.61, "Ba–Pd": 3.41}, "neighbours": {"Ba": "2 Pd at 3.41 Å, 6 Au (2 at 3.41 and 4 at 3.56 Å) and 9 Zn (4 at 3.51, 4 at 3.55 and 1 at 3.67 Å)", "Pd": "4 Zn at 2.61 Å, 4 Au at 3.30 Å and 4 Ba at 3.41 Å", "Au1": "4 Zn at 2.61 Å, 4 Pd at 3.30 Å and 4 Ba at 3.41 Å", "Au2": "5 Zn (4 at 2.65 and 1 at 2.67 Å) and 4 Ba at 3.56 Å", "Zn1 and Zn2": "4 Au at 2.65 Å, 4 Zn at 3.30 Å and 4 Ba at 3.51 Å", "Zn3": "2 Pd at 2.61 Å, 3 Au (2 at 2.61 and 1 at 2.67 Å) and 5 Ba (4 at 3.55 and 1 at 3.67 Å)"}, "lowest_mixture_of_other_formulas": [{"formula": "Ba2Au3Zn", "space_group": "Fmmm", "share_of_atoms": 0.4, "formation_energy_eV_per_atom": -0.712, "structure_is_from": "OQMD"}, {"formula": "BaAu2Zn3", "space_group": "Cmcm", "share_of_atoms": 0.3, "formation_energy_eV_per_atom": -0.493, "structure_is_from": "our own calculations"}, {"formula": "BaPd4Zn9", "space_group": "I4/mcm", "share_of_atoms": 0.233, "formation_energy_eV_per_atom": -0.461, "structure_is_by_analogy": true}, {"formula": "PdZn", "space_group": "P4/mmm", "share_of_atoms": 0.067, "formation_energy_eV_per_atom": -0.596, "structure_is_from": "the Materials Project"}], "energy_above_that_mixture_meV_per_atom": 33}, "notes_on_the_results": {"notes": ["No lower state came from starting with parallel spins."]}, "run_times": {"relaxation_and_ground_state": ["The learned potential PET-MAD, first guess at the structure, which DFT may not use (10 atoms): 11 s on 4 vCPUs (AMD EPYC).", "r²SCAN single point, 5 runs (10 atoms): from 9 s (144 k-points, light settings) to 20 s (384 k-points) on 4 vCPUs (AMD EPYC), summing to 76 s.", "r²SCAN relaxation, 2 runs (10 atoms, 4 steps): 11 s (192 k-points) and 15 s (384 k-points) on 16 vCPUs (AMD EPYC).", "r²SCAN single point with band energies (10 atoms, 196 k-points, bands at 121 k-points): 17 s on 16 vCPUs (AMD EPYC).", "r²SCAN single point with density of states (10 atoms, 147 k-points, 1,176-point k-mesh for the density of states): 21 s on 16 vCPUs (AMD EPYC).", "r²SCAN+SOC single point with density of states (10 atoms, 147 k-points, 1,176-point k-mesh for the density of states): 32 s on 16 vCPUs (AMD EPYC).", "Together these used 31 vCPU-minutes."]}}